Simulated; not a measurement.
{"what": "the O 1s and Si 2p XPS lines at a defect", "defect": "interstitial H", "place": "4.4 Å into the amorphous SiO₂ from interface 2, monoclinic HfO₂(001) over amorphous SiO₂", "stack": "monoclinic HfO₂(001) on amorphous SiO₂", "series": ["XPS lines: interstitial H in a stack of monoclinic HfO₂(001) on amorphous SiO₂, by its depth at interface 2, monoclinic HfO₂(001) over amorphous SiO₂"], "model": "The clean cell has 267 atoms and is 11.5 × 11.6 Å in the plane. It repeats 13 Å of monoclinic HfO₂ and 14 Å of amorphous SiO₂, with no vacuum. The periodic stack has 13 Å of monoclinic HfO₂(001), at its own lattice, and 14 Å of amorphous SiO₂, with two abrupt interfaces and no hydrogen. The glass was melted and quenched between the crystal's faces, with springs to keep the crystal whole, on the learned potential NEP89, and then annealed on the learned potential PET-MAD, while a restraint kept the layers from polarising along the normal. This one was chosen from 8 that r²SCAN relaxed, by their energies, gaps, built-in fields and odd coordinations. r²SCAN aged it by keeping whichever of 377 local disturbances lowered it, and relaxed its atoms and its period. It is one model of many possible local structures.", "method": "XPS binding energies by ΔSCF in VASP 6.6.1, with plane waves to 420 eV and PAW potentials, in the screened hybrid HSE06, the meta-GGA r²SCAN and the GGA PBEsol, each self-consistent. A binding energy is the total energy with one core electron taken from one atom, less the ground state's, with the atoms held. The valence electrons relax about the hole. The hole is spherical and has no spin, and the other core electrons are frozen, so there are no multiplets, spin–orbit splittings, satellites or widths. The structures were relaxed beforehand in our DFT code's HSE06. The runs have the one k-point (¼, ¼, ¼). The electron leaves the cell, and the hole's periodic images are removed by this study's own solution of Komsa and Pasquarello's model, with the layers' calculated optical permittivities. That leaves a lone hole at its nearest interface, with the thick layer on each side going on for ever, and with any layer of under 8.5 Å between them as it is. No layer has free carriers. The defect has the lowest form that a search found near its site, from starts that were built by rule or proposed by learned potentials. It's named as it was built, and its bonds show what it became. Only a few of the added and near atoms have a hole. Most near ones were picked for a bond to an added atom or for the largest change of their potential in our DFT code, so they aren't typical. Each charge has the spin that a search for lower electronic states found in our DFT code, and keeps it with the hole. Of the charges that stayed at the defect, those given are up to three that HSE06 has lowest as the Fermi level crosses the gap of monoclinic HfO₂, with the one at its top, and the neutral one of a bare O vacancy. None under −4 was tried, and those over +4 only for some impurities and added protons. The defect's own images are removed by that model too, with static permittivities, and its cell is lined up with the clean stack at the far atoms. The PAW files are H, Hf_sv_GW, O and Si_GW. VASP's warning from BRMIX comes once, as a charged cell's run starts from neutral atoms' densities, and is harmless there. Where mixing didn't settle, a run went on by direct minimisation, and any error from FEXCP is that first try's.", "known_errors": "Against measurements, this study's HSE06 values (r²SCAN's at metals) were off on average by 0.32 eV (28.4%) in 55 shifts of atoms at interfaces or defects (with the right sign in 50 of the 51 of 0.3 eV or more), 0.33 eV (12.1%) in 16 shifts between layers (with the right sign in 16 of the 16 of 0.3 eV or more) and 0.42 eV (42% of a typical shift of 1 eV) in 38 lines counted from another element's or from a metal's Fermi level. Our marks are 25% with nine right signs in ten for each of the first two groups, and 0.5 eV for the third. By those, the first misses. Without GeO₂'s values, whose miss led us to change Ge's PAW file, the first group was 0.29 eV (26.6%) off, and the first misses. 49 more measured values have no calculated one. A measured peak's assignment to a bonding is itself often inferred, and some were measured on another shell, as Ga's and Ge's 3d. Of the shifts in the first two groups, O's 12 were 0.50 eV (32.1%) off; Si's 36 were 0.20 eV (10.8%) off. As a test of the frozen core, HSE06's shifts between gas molecules were set against all-electron ΔSCF in PySCF: O 1s was, on average over 15 shifts, 0.02 eV (1%) off; Si 2p was, on average over 5 shifts, 0.26 eV (12%) too large. In r²SCAN, a cell of twice the area moved six shifts in three clean stacks by up to 0.04 eV (4% of a shift of 1 eV), and a 4 × 4 mesh of k-points by up to 0.01. A shift between two layers includes this model's interface dipole. Its error can only be judged from the band offsets, which have the functional's own error too. In our DFT code's HSE06 its barrier for holes from monoclinic HfO₂ into amorphous SiO₂, as a mean over its interfaces, is 0.44 eV (43%) under the median of 2 laboratories' measurements. Over this study's defects the size checks average 0.02, 0.03 and 0.07 eV at charges 0, ±1 and ±2 (about 9, 3 and 6% of the initial-state changes), though far-reaching forms have none. At ±3 and ±4, where few have one, the correction for the defect's images averages 0.4 eV (25%). No higher charge has one, so those are the least sure. ", "conventions": "A shift is positive where the binding energy is higher, and counts from a layer's mean line in the clean stack: O 1s from that of the monoclinic HfO₂ and Si 2p from that of the amorphous SiO₂. A mean line is that of the layer's regular inner atoms, with their mean initial state and the mean screening of up to three of them. A shift's initial-state part is that of the core's Kohn–Sham level in the ground state, and its final-state part is the rest, which comes from how the hole is screened. Each binding energy is calculated as a difference from the same line in a gas, and put on an absolute scale by the measured O 1s at 539.9 eV in H₂O (as given in Huang, J. Chem. Theory Comput., 20, 7990, 2024) and Si 2p at 107.3 eV in SiH₄ (as given in Ozaki, arXiv:1607.05544, 2016). A shift uses no measured value. The valence edge of monoclinic HfO₂ is its bulk's, at the layer's middle in the clean stack, in each functional's own bands, and a crystal's includes spin–orbit coupling. Its distance from this cell's last filled level is our DFT code's, with r²SCAN's for PBEsol. A measurement from the Fermi level is higher by that level's height over the edge. An IAO charge is an atom's charge in our DFT code's intrinsic atomic orbitals, in HSE06, without the hole. Atoms keep their numbers in the clean stack. A depth counts from the plane that divides two layers, which an interface's own atoms can lie on either side of. Interface 1 is monoclinic HfO₂(001) under amorphous SiO₂. Interface 2 is monoclinic HfO₂(001) over amorphous SiO₂. Added atoms follow the last. A change is an atom's binding energy with the defect, less its own in the clean stack. Places in Å count from the defect's centre, with z across the layers. In the model of the images the defect is three Gaussian charges of either sign, at that centre and 4 Å above and below it, which add up to its own and are fitted to the far atoms' levels. A size check is what a cell of twice the area, relaxed again, would add to a line's initial-state part, going by the potential at that atom in our DFT code's HSE06. The values don't include it.", "mean_lines_of_the_clean_stack": [{"line": "O 1s", "layer": "monoclinic HfO₂", "inner_atoms": 50, "of_which_a_hole_counts_in_the_mean": 3, "shift_eV": "the zero", "O 1s binding energy from the valence edge of monoclinic HfO₂, eV": {"HSE06": 527.41, "r²SCAN": 528.12, "PBEsol": 528.53}, "standard_deviation_of_their_initial_state_shifts_in_PBEsol_eV": 0.21, "slope_of_the_layer's_initial_state_shifts_along_z_in_PBEsol_eV_per_nm": 0.04, "part of the line that is screening by the other layers, in the continuum model, eV": 0.05}, {"line": "Si 2p", "layer": "amorphous SiO₂", "inner_atoms": 20, "of_which_a_hole_counts_in_the_mean": 3, "shift_eV": "the zero", "Si 2p binding energy from the valence edge of monoclinic HfO₂, eV": {"HSE06": 100.25, "r²SCAN": 100.96, "PBEsol": 101.05}, "standard_deviation_of_their_initial_state_shifts_in_PBEsol_eV": 0.18, "slope_of_the_layer's_initial_state_shifts_along_z_in_PBEsol_eV_per_nm": 0.07, "part of the line that is screening by the other layers, in the continuum model, eV": -0.1}, {"line": "O 1s", "layer": "amorphous SiO₂", "inner_atoms": 38, "of_which_a_hole_counts_in_the_mean": 3, "shift_eV": {"HSE06": 1.82, "r²SCAN": 1.88, "PBEsol": 1.8}, "O 1s binding energy from the valence edge of monoclinic HfO₂, eV": {"HSE06": 529.23, "r²SCAN": 530.0, "PBEsol": 530.33}, "standard_deviation_of_their_initial_state_shifts_in_PBEsol_eV": 0.17, "slope_of_the_layer's_initial_state_shifts_along_z_in_PBEsol_eV_per_nm": 0.07, "part of the line that is screening by the other layers, in the continuum model, eV": -0.1}], "the_same_atoms_in_the_clean_stack": [{"atom": "O262", "place": "2.3 Å into the amorphous SiO₂ from interface 2", "bonds_angstrom": {"Si181": 1.578, "Si188": 1.602}, "bond_angles_degrees": [146], "iao_charge": -0.92, "O 1s shift, eV": {"HSE06": 1.5, "r²SCAN": 1.56, "PBEsol": 1.48}, "parts_of_PBEsol's_shift_eV": {"initial_state": -0.12, "final_state": 1.6}}, {"atom": "Si181", "place": "1.6 Å into the amorphous SiO₂ from interface 2", "bonds_angstrom": {"O262": 1.578, "O229": 1.605, "O238": 1.618, "O251": 1.643}, "iao_charge": 1.82, "Si 2p shift, eV": {"HSE06": -0.51, "r²SCAN": -0.54, "PBEsol": -0.53}, "parts_of_PBEsol's_shift_eV": {"initial_state": -0.25, "final_state": -0.28}}, {"atom": "O251", "place": "0.1 Å into the monoclinic HfO₂ from interface 2", "bonds_angstrom": {"Si181": 1.643, "Hf10": 2.185, "Hf5": 2.201}, "bond_angles_degrees": [103, 123, 132], "iao_charge": -0.87, "O 1s shift, eV": {"HSE06": 1.05, "r²SCAN": 1.05, "PBEsol": 0.96}, "parts_of_PBEsol's_shift_eV": {"initial_state": 0.27, "final_state": 0.69}}], "with_the_defect": [{"charge": "+1", "net_spin_moment_mu_B": 0, "Fermi levels at which our DFT code's HSE06 has it lowest of the charges that stayed at the defect, in eV over the valence edge of monoclinic HfO₂ where that layer comes nearest, in a gap of 5.68 eV": [0.0, 3.65], "place": "3.3 Å into the amorphous SiO₂ from interface 2", "new_bonds_angstrom": {"O262–H268": 0.97}, "atoms_with_a_hole": [{"atom": "O262", "which": "bonded to the added H", "place": "2.4 Å into the amorphous SiO₂ from interface 2", "bonds_angstrom": {"H268": 0.971, "Si181": 1.706, "Si188": 1.762}, "bond_angles_degrees": [107, 114, 137], "iao_charge": -0.76, "O 1s shift, eV": {"HSE06": 5.58, "r²SCAN": 5.59, "PBEsol": 5.34}, "parts_of_PBEsol's_shift_eV": {"initial_state": 3.44, "final_state": 1.9}, "change_eV": {"HSE06": 4.08, "r²SCAN": 4.03, "PBEsol": 3.86}, "parts_of_PBEsol's_change_eV": {"initial_state": 3.55, "final_state": 0.31}, "size_check_eV": -0.01}, {"atom": "Si181", "which": "2.3 Å from the defect's centre", "place": "1.5 Å into the amorphous SiO₂ from interface 2", "bonds_angstrom": {"O229": 1.591, "O251": 1.597, "O238": 1.6, "O262": 1.706}, "iao_charge": 1.81, "Si 2p shift, eV": {"HSE06": 0.94, "r²SCAN": 0.88, "PBEsol": 0.82}, "parts_of_PBEsol's_shift_eV": {"initial_state": 1.12, "final_state": -0.3}, "change_eV": {"HSE06": 1.45, "r²SCAN": 1.42, "PBEsol": 1.35}, "parts_of_PBEsol's_change_eV": {"initial_state": 1.37, "final_state": -0.02}, "size_check_eV": -0.01}, {"atom": "O251", "which": "3.6 Å from the defect's centre", "place": "at interface 2", "bonds_angstrom": {"Si181": 1.597, "Hf10": 2.244, "Hf5": 2.269}, "bond_angles_degrees": [101, 122, 131], "iao_charge": -0.88, "O 1s shift, eV": {"HSE06": 1.9, "r²SCAN": 1.89, "PBEsol": 1.76}, "parts_of_PBEsol's_shift_eV": {"initial_state": 0.98, "final_state": 0.78}, "change_eV": {"HSE06": 0.85, "r²SCAN": 0.84, "PBEsol": 0.8}, "parts_of_PBEsol's_change_eV": {"initial_state": 0.7, "final_state": 0.1}, "size_check_eV": -0.01}], "near_atoms_angstrom": {"H268": [0.0, 0.0, 0.0], "O262": [0.2, -0.37, 0.87], "O132": [2.1, 0.58, -0.27], "Si188": [1.89, -0.02, 1.22], "Si181": [-1.18, -0.91, 1.73], "O229": [-2.25, 0.21, 1.36], "O238": [-1.53, -2.3, 1.03], "O203": [2.0, 0.99, 2.38], "O134": [2.57, -1.41, 1.56], "O144": [-0.1, 3.15, 1.23], "O251": [-0.8, -1.14, 3.27], "O220": [-0.88, 3.22, -1.3], "O250": [-0.8, -0.06, -3.61], "Si156": [3.6, 0.47, -0.83], "O137": [-0.28, 1.49, 3.45], "O147": [-3.11, -0.38, -2.41], "Si180": [-0.06, 2.98, 2.83]}, "PBEsol's initial-state changes of the near atoms' lines, with no hole, eV": {"O262 1s": 3.55, "O132 1s": 1.2, "Si188 2p": 1.37, "Si181 2p": 1.37, "O229 1s": 0.97, "O238 1s": 0.96, "O203 1s": 0.72, "O134 1s": 0.98, "O144 1s": 0.4, "O251 1s": 0.7, "O220 1s": 0.4, "O250 1s": 0.42, "Si156 2p": 0.75, "O137 1s": 0.34, "O147 1s": 0.44, "Si180 2p": 0.28}}, {"charge": "−1", "net_spin_moment_mu_B": 0, "Fermi levels at which our DFT code's HSE06 has it lowest of the charges that stayed at the defect, in eV over the valence edge of monoclinic HfO₂ where that layer comes nearest, in a gap of 5.68 eV": [3.66, 5.68], "place": "4.1 Å into the amorphous SiO₂ from interface 2", "new_bonds_angstrom": {"Si181–H268": 1.46}, "broken_bonds_angstrom": {"Si181–O251": 3.0}, "atoms_with_a_hole": [{"atom": "O262", "which": "2.5 Å from the defect's centre", "place": "2.1 Å into the amorphous SiO₂ from interface 2", "bonds_angstrom": {"Si188": 1.592, "Si181": 1.596}, "bond_angles_degrees": [155], "iao_charge": -0.92, "O 1s shift, eV": {"HSE06": 0.86, "r²SCAN": 0.95, "PBEsol": 0.89}, "parts_of_PBEsol's_shift_eV": {"initial_state": -0.64, "final_state": 1.53}, "change_eV": {"HSE06": -0.65, "r²SCAN": -0.61, "PBEsol": -0.59}, "parts_of_PBEsol's_change_eV": {"initial_state": -0.52, "final_state": -0.07}, "size_check_eV": 0.0}, {"atom": "Si181", "which": "bonded to the added H", "place": "2.7 Å into the amorphous SiO₂ from interface 2", "bonds_angstrom": {"H268": 1.459, "O262": 1.596, "O229": 1.609, "O238": 1.617}, "iao_charge": 1.59, "Si 2p shift, eV": {"HSE06": -1.36, "r²SCAN": -1.35, "PBEsol": -1.29}, "parts_of_PBEsol's_shift_eV": {"initial_state": -1.11, "final_state": -0.18}, "change_eV": {"HSE06": -0.85, "r²SCAN": -0.81, "PBEsol": -0.76}, "parts_of_PBEsol's_change_eV": {"initial_state": -0.86, "final_state": 0.1}, "size_check_eV": 0.02}, {"atom": "O251", "which": "4.5 Å from the defect's centre", "place": "0.3 Å into the monoclinic HfO₂ from interface 2", "bonds_angstrom": {"Hf5": 1.945, "Hf10": 1.97}, "bond_angles_degrees": [112], "iao_charge": -0.73, "O 1s shift, eV": {"HSE06": -1.52, "r²SCAN": -1.46, "PBEsol": -1.4}, "parts_of_PBEsol's_shift_eV": {"initial_state": -1.42, "final_state": 0.02}, "change_eV": {"HSE06": -2.57, "r²SCAN": -2.5, "PBEsol": -2.36}, "parts_of_PBEsol's_change_eV": {"initial_state": -1.69, "final_state": -0.67}, "size_check_eV": 0.02}], "near_atoms_angstrom": {"H268": [0.0, 0.0, 0.0], "Si181": [-0.03, -0.17, 1.45], "O229": [-1.03, 0.93, 2.06], "O238": [-0.6, -1.64, 1.78], "O262": [1.45, -0.09, 2.03], "O147": [-2.02, 0.22, -1.68], "O250": [0.36, 0.5, -2.81], "Si185": [-1.05, -0.3, -2.86], "O206": [-0.73, -1.84, -2.5], "O132": [3.23, 1.13, 0.65], "Si154": [-3.47, 0.37, -1.01], "Si188": [2.94, 0.48, 2.13], "O150": [-3.49, 1.57, 0.09], "O220": [0.29, 3.82, -0.44], "O190": [0.91, -3.67, -1.31], "Si159": [-0.63, -2.93, 2.7], "Si172": [-1.99, 1.54, 3.19], "O251": [0.22, -0.63, 4.4]}, "PBEsol's initial-state changes of the near atoms' lines, with no hole, eV": {"Si181 2p": -0.86, "O229 1s": -0.54, "O238 1s": -0.56, "O262 1s": -0.52, "O147 1s": -0.13, "O250 1s": -0.1, "Si185 2p": -0.11, "O206 1s": -0.07, "O132 1s": -0.27, "Si154 2p": -0.19, "Si188 2p": -0.37, "O150 1s": -0.23, "O220 1s": -0.16, "O190 1s": -0.1, "Si159 2p": -0.43, "Si172 2p": -0.35}}], "agreement_of_the_functionals_on_the_changes": {"margin": 0.1, "all methods": {"on_each_atom's_sign": {"agree": 6, "disagree": 0}, "on_each_pair's_order": {"agree": 15, "disagree": 0}}, "r²SCAN against HSE06": {"on_each_atom's_sign": {"agree": 6, "disagree": 0}, "on_each_pair's_order": {"agree": 15, "disagree": 0}, "mean_difference": 0.01, "mean_absolute_difference_as_percent_of_the_mean_size": 2.3, "mean_absolute_difference_in_changes_between_atoms_as_percent_of_their_mean_size": 2.1}, "PBEsol against HSE06": {"on_each_atom's_sign": {"agree": 6, "disagree": 0}, "on_each_pair's_order": {"agree": 15, "disagree": 0}, "mean_difference": -0.00167, "mean_absolute_difference_as_percent_of_the_mean_size": 7.0, "mean_absolute_difference_in_changes_between_atoms_as_percent_of_their_mean_size": 6.8}}, "median minutes for one hole on 32 CPUs, with each functional starting from the last one's orbitals": {"PBEsol": 7.5, "r²SCAN": 8.4, "HSE06": 41.7}, "run_times": ["single points of the ground state in VASP, in PBEsol, then r²SCAN, then HSE06, 3 runs (267 to 268 atoms): 3,431 to 5,537 s each on 32 vCPUs (AMD EPYC).", "single points with a core hole in VASP, in PBEsol, then r²SCAN, then HSE06, 18 runs (267 to 268 atoms): 2,412 to 4,860 s each on 32 vCPUs (AMD EPYC, Intel Xeon)."]}